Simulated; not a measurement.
{"formula": "C10H6N4O4", "space_group": "P2_1/c", "property": "spin–orbit splittings at the band edges", "method": {"name": "r²SCAN with spin–orbit coupling", "program": "dft", "known_error": "In our tests on 11 semiconductors with no atom heavier than tellurium, r²SCAN's split-off energies were typically 5% under the measured ones (in Carrier and Wei, arXiv:cond-mat/0403409), while its gaps are usually too narrow, and its spin splittings have had only one test against measurement (Sakano et al., arXiv:1205.3005)."}, "notes": ["The bands, and so the gap, were made self-consistent with spin–orbit coupling, with no atom moved.", "The crystal has an inversion, which with time reversal keeps every level twofold, so no band's spins are split.", "Coordinates of k are in the reciprocal axes of the conventional cell.", "The remaining notes are on the crystal's structure and ground state.", "In a crystal of molecules, the gap in r²SCAN+rVV10 was typically 35 to 45% narrower than by G₀W₀ in our tests."], "structure": {"cell": {"a": 5.77, "b": 5.424, "c": 15.588, "beta": 94.82}, "sites": [["C", "4e", 0.0153, 0.2192, 0.4301], ["C", "4e", 0.0718, 0.5685, 0.5335], ["C", "4e", 0.1279, 0.6029, 0.1327], ["C", "4e", 0.3494, 0.6884, 0.1574], ["C", "4e", 0.4175, 0.5978, 0.6172], ["H", "4e", 0.1882, 0.1529, 0.4495], ["H", "4e", 0.4623, 0.5961, 0.206], ["H", "4e", 0.4127, 0.4816, 0.3651], ["O", "4e", 0.1581, 0.6844, 0.848], ["O", "4e", 0.167, 0.216, 0.731], ["N", "4e", 0.0392, 0.1152, 0.675], ["N", "4e", 0.2826, 0.0227, 0.0576]], "relaxed_in": "r²SCAN+rVV10", "starting_structure": "a measured one from the Crystallography Open Database"}, "values": {"r²SCAN_gap_without_the_coupling_eV": 2.33, "r²SCAN_gap_with_the_coupling_eV": 2.33, "valence_top_at": "near k = (0.5, 0.47, 0.07)", "conduction_bottom_at": "near k = (0.5, 0.47, 0.07)", "valence_spin_splitting_meV": 0, "valence_spin_splitting_coefficient_α_eV_Å": 0, "conduction_spin_splitting_meV": 0, "conduction_spin_splitting_coefficient_α_eV_Å": 0}, "ground_state": {"method": "r²SCAN+rVV10", "program": "dft", "energy_above_hull_meV_per_atom": 499, "magnetic_order": "none"}, "notes_on_the_results": {"notes": ["Without the coupling, neither edge is a threefold level that lies clear of the other bands, so no split-off energy is given.", "The remaining notes are on the crystal's structure and ground state.", "Its volume ends 8% smaller than in the measured structure from which it began. The calculation leaves out thermal and zero-point expansion."]}, "run_times": {"this_property": ["r²SCAN single point (48 atoms, 18 k-points): 23 s on 4 vCPUs (Intel Xeon).", "r²SCAN single point (48 atoms, 80 k-points): 32 s on 16 vCPUs (Intel Xeon).", "r²SCAN single point with band energies, 3 runs (48 atoms, 18 k-points): from 5 s (bands at 18 k-points) to 14 s (bands at 53 k-points) on 16 vCPUs, summing to 31 s.", "r²SCAN+SOC single point with band energies (48 atoms, 18 k-points, with a search for the band edges over many further k-points): 41 s on 16 vCPUs (Intel Xeon).", "Together these used 29 vCPU-minutes."]}}